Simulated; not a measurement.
{"material": "amorphous ScSmO₃ on GaN", "family": "amorphous insulators on GaN and silicon carbide", "design": {"channel": "GaN", "host": "Sc", "guest": "Sm", "share": 0.5, "nitrogen": 0}, "what": "one periodic stack of amorphous ScSmO₃ and GaN(0001), with two interfaces", "formula": "Ga120Sc21Sm21H18N120O72", "method": "Quenched from the melt with the learned potential PET-MAD, and partly relaxed in r²SCAN (our DFT code) with the channel's inner planes held. The barriers use this stack's line-up, HSE06 edges for the channel, and dielectric-dependent PBE0 edges for the vibrating glass. The channel is two mirrored halves, whose backs are capped with hydrogen and face each other across a gap.", "check_against_measurements": {"summary": "Barriers for holes were compared with 18 photoemission values from three groups, mostly of simple oxides on GaN. A change of insulator within one group's values was 0.63 eV off, against 1.03 eV for predicting no change, but among the metal oxides alone it was hardly better than predicting no change. Barriers for electrons failed the same check (1.6 eV off, no better than no change), and oxynitrides, the interface's own dipole and the other properties are unchecked.", "properties": {"barrier for holes": {"bar": "missed, with an error in a change of 0.63 eV, where 0.5 was allowed and predicting no change gives 1.03", "least_change_taken_as_resolved": "0.65 eV"}}, "failed": {"barrier for electrons": "an error in a change of 1.63 eV, against a bar of 0.50 and 1.60 for predicting no change"}}, "known_limit": "Against 12 measured cases on GaN and SiC, ten of this method's conduction edges were within about 0.8 eV, as often high as low. MgO's was about 3 eV too low, and that of an oxide of Al and Ti 1.5 eV too high. So a change in the barrier for electrons between insulators was no better than predicting none. Where our DFT code holds a lanthanide's 4f shell in the core, it uses pslibrary's PAW files with an added f projector. That projector was set by agreement with VASP, so a repeat in VASP isn't wholly independent.", "caveats": ["The learned potential treated Sm as Y. DFT has Sm with its 4f shell in the core, so the edges leave out any 4f levels.", "By our own rule, a cell is partly crystallised if its cations' strongest Bragg peak is over half a perfect crystal's. Glassy ones have 0.15 to 0.4 of it, and some lie between.", "The hybrid's gaps of these glasses can miss those of real films by about 2 eV either way. Silica's is 9.9 eV against a measured 8.9 (Afanas'ev and Stesmans, 2000), and MgO's barriers on GaN are 2.3 eV for holes and 0.1 for electrons, against a measured 1.2 and 2.8 (Supardan and colleagues, 2019)."], "quench_ps": 13.8, "partly_crystallised": false, "strongest_bragg_peak_of_the_cations": 0.215, "barriers_ev": {"electrons": 1.296, "holes": 1.134}, "r2scan_gap_at_one_k_point_ev": 2.31, "largest_force_left_ev_angstrom": 0.05, "structure_from_learned_potential": {"lattice_angstrom": [[9.567, 5.524, 0.0], [-9.567, 5.524, 0.0], [0.0, 0.0, 46.868]], "sites_fractional": [["Ga", 0.0062, 0.5038, 0.5977], ["Ga", 0.1676, 0.8357, 0.5999], ["Ga", 0.0053, 0.0075, 0.6], ["Ga", 0.1702, 0.3396, 0.6002], ["Ga", 0.3377, 0.6742, 0.5988], ["Ga", 0.3347, 0.1704, 0.6], ["Ga", 0.5, 0.503, 0.5972], ["Ga", 0.6718, 0.8427, 0.5978], ["Ga", 0.5034, 0.0061, 0.5998], ["Ga", 0.6675, 0.3388, 0.5974], ["Ga", 0.8397, 0.6715, 0.5957], ["Ga", 0.8397, 0.1736, 0.5998], ["N", 0.1715, 0.6727, 0.5848], ["N", 0.3356, 0.0041, 0.5862], ["N", 0.1711, 0.1738, 0.5858], ["N", 0.334, 0.505, 0.585], ["N", 0.5043, 0.8408, 0.585], ["N", 0.4986, 0.3357, 0.5844], ["N", 0.6688, 0.672, 0.5852], ["N", 0.8391, 0.0073, 0.5852], ["N", 0.6711, 0.1708, 0.5857], ["N", 0.8373, 0.5018, 0.5842], ["N", 0.0056, 0.8423, 0.5848], ["N", 0.0046, 0.3362, 0.5851], ["Ga", 0.1676, 0.6678, 0.5433], ["Ga", 0.3336, 0.0005, 0.544], ["Ga", 0.1674, 0.1677, 0.5439], ["Ga", 0.3325, 0.5001, 0.5434], ["Ga", 0.5003, 0.8344, 0.5433], ["Ga", 0.4991, 0.3328, 0.543], ["Ga", 0.6666, 0.6674, 0.5431], ["Ga", 0.8347, 0.0013, 0.5435], ["Ga", 0.6674, 0.1665, 0.5437], ["Ga", 0.834, 0.4997, 0.5428], ["Ga", 0.0019, 0.8357, 0.5432], ["Ga", 0.0007, 0.3331, 0.5434], ["N", 0.0, 0.5, 0.5296], ["N", 0.1667, 0.8333, 0.5296], ["N", 0.0, 0.0, 0.5296], ["N", 0.1667, 0.3333, 0.5296], ["N", 0.3333, 0.6667, 0.5296], ["N", 0.3333, 0.1667, 0.5296], ["N", 0.5, 0.5, 0.5296], ["N", 0.6667, 0.8333, 0.5296], ["N", 0.5, 0.0, 0.5296], ["N", 0.6667, 0.3333, 0.5296], ["N", 0.8333, 0.6667, 0.5296], ["N", 0.8333, 0.1667, 0.5296], ["Ga", 0.0, 0.5, 0.4878], ["Ga", 0.1667, 0.8333, 0.4878], ["Ga", 0.0, 0.0, 0.4878], ["Ga", 0.1667, 0.3333, 0.4878], ["Ga", 0.3333, 0.6667, 0.4878], ["Ga", 0.3333, 0.1667, 0.4878], ["Ga", 0.5, 0.5, 0.4878], ["Ga", 0.6667, 0.8333, 0.4878], ["Ga", 0.5, 0.0, 0.4878], ["Ga", 0.6667, 0.3333, 0.4878], ["Ga", 0.8333, 0.6667, 0.4878], ["Ga", 0.8333, 0.1667, 0.4878], ["N", 0.1667, 0.6667, 0.4742], ["N", 0.3333, 1.0, 0.4742], ["N", 0.1667, 0.1667, 0.4742], ["N", 0.3333, 0.5, 0.4742], ["N", 0.5, 0.8333, 0.4742], ["N", 0.5, 0.3333, 0.4742], ["N", 0.6667, 0.6667, 0.4742], ["N", 0.8333, 1.0, 0.4742], ["N", 0.6667, 0.1667, 0.4742], ["N", 0.8333, 0.5, 0.4742], ["N", 0.0, 0.8333, 0.4742], ["N", 1.0, 0.3333, 0.4742], ["Ga", 0.1667, 0.6667, 0.4324], ["Ga", 0.3333, 1.0, 0.4324], ["Ga", 0.1667, 0.1667, 0.4324], ["Ga", 0.3333, 0.5, 0.4324], ["Ga", 0.5, 0.8333, 0.4324], ["Ga", 0.5, 0.3333, 0.4324], ["Ga", 0.6667, 0.6667, 0.4324], ["Ga", 0.8333, 1.0, 0.4324], ["Ga", 0.6667, 0.1667, 0.4324], ["Ga", 0.8333, 0.5, 0.4324], ["Ga", 0.0, 0.8333, 0.4324], ["Ga", 1.0, 0.3333, 0.4324], ["N", 0.0, 0.5, 0.4187], ["N", 0.1667, 0.8333, 0.4187], ["N", 0.0, 0.0, 0.4187], ["N", 0.1667, 0.3333, 0.4187], ["N", 0.3333, 0.6667, 0.4187], ["N", 0.3333, 0.1667, 0.4187], ["N", 0.5, 0.5, 0.4187], ["N", 0.6667, 0.8333, 0.4187], ["N", 0.5, 0.0, 0.4187], ["N", 0.6667, 0.3333, 0.4187], ["N", 0.8333, 0.6667, 0.4187], ["N", 0.8333, 0.1667, 0.4187], ["Ga", 0.0, 0.5, 0.377], ["Ga", 0.1667, 0.8333, 0.377], ["Ga", 0.0, 0.0, 0.377], ["Ga", 0.1667, 0.3333, 0.377], ["Ga", 0.3333, 0.6667, 0.377], ["Ga", 0.3333, 0.1667, 0.377], ["Ga", 0.5, 0.5, 0.377], ["Ga", 0.6667, 0.8333, 0.377], ["Ga", 0.5, 0.0, 0.377], ["Ga", 0.6667, 0.3333, 0.377], ["Ga", 0.8333, 0.6667, 0.377], ["Ga", 0.8333, 0.1667, 0.377], ["N", 0.1667, 0.6667, 0.3633], ["N", 0.3333, 1.0, 0.3633], ["N", 0.1667, 0.1667, 0.3633], ["N", 0.3333, 0.5, 0.3633], ["N", 0.5, 0.8333, 0.3633], ["N", 0.5, 0.3333, 0.3633], ["N", 0.6667, 0.6667, 0.3633], ["N", 0.8333, 1.0, 0.3633], ["N", 0.6667, 0.1667, 0.3633], ["N", 0.8333, 0.5, 0.3633], ["N", 0.0, 0.8333, 0.3633], ["N", 1.0, 0.3333, 0.3633], ["H", 0.3333, 1.0, 0.3416], ["H", 0.1667, 0.1667, 0.3416], ["H", 0.3333, 0.5, 0.3416], ["H", 0.5, 0.8333, 0.3416], ["H", 0.6667, 0.6667, 0.3416], ["H", 0.6667, 0.1667, 0.3416], ["H", 0.8333, 0.5, 0.3416], ["H", 0.0, 0.8333, 0.3416], ["H", 1.0, 0.3333, 0.3416], ["Ga", 0.0003, 0.4964, 0.998], ["Ga", 0.1677, 0.8308, 0.9982], ["Ga", 0.0033, 0.9937, 0.0003], ["Ga", 0.1651, 0.33, 0.9971], ["Ga", 0.3304, 0.6598, 0.9985], ["Ga", 0.3342, 0.1643, 0.0071], ["Ga", 0.4978, 0.4972, 0.9973], ["Ga", 0.6646, 0.8275, 0.9993], ["Ga", 0.4994, 0.9945, 0.0002], ["Ga", 0.6696, 0.332, 0.0014], ["Ga", 0.8372, 0.6647, 0.9992], ["Ga", 0.832, 0.163, 0.0003], ["N", 0.1663, 0.6623, 0.0128], ["N", 0.3339, 0.9971, 0.014], ["N", 0.1674, 0.1664, 0.0134], ["N", 0.3317, 0.4937, 0.0126], ["N", 0.498, 0.8269, 0.0135], ["N", 0.5007, 0.3334, 0.0137], ["N", 0.666, 0.6613, 0.0123], ["N", 0.8329, 0.9955, 0.0131], ["N", 0.6657, 0.1624, 0.014], ["N", 0.8364, 0.4978, 0.0139], ["N", 0.0018, 0.8289, 0.0143], ["N", 0.0, 0.3299, 0.0128], ["Ga", 0.1665, 0.6657, 0.0545], ["Ga", 0.3331, 0.9975, 0.0561], ["Ga", 0.1649, 0.1673, 0.0558], ["Ga", 0.3331, 0.4993, 0.0544], ["Ga", 0.4996, 0.8316, 0.055], ["Ga", 0.5017, 0.3357, 0.0559], ["Ga", 0.6669, 0.6661, 0.0545], ["Ga", 0.8328, 0.9992, 0.055], ["Ga", 0.6668, 0.1658, 0.0555], ["Ga", 0.8351, 0.5006, 0.0552], ["Ga", 0.0003, 0.8324, 0.0553], ["Ga", 0.0003, 0.3337, 0.0547], ["N", 0.0, 0.5, 0.0691], ["N", 0.1667, 0.8333, 0.0691], ["N", 0.0, 0.0, 0.0691], ["N", 0.1667, 0.3333, 0.0691], ["N", 0.3333, 0.6667, 0.0691], ["N", 0.3333, 0.1667, 0.0691], ["N", 0.5, 0.5, 0.0691], ["N", 0.6667, 0.8333, 0.0691], ["N", 0.5, 0.0, 0.0691], ["N", 0.6667, 0.3333, 0.0691], ["N", 0.8333, 0.6667, 0.0691], ["N", 0.8333, 0.1667, 0.0691], ["Ga", 0.0, 0.5, 0.1108], ["Ga", 0.1667, 0.8333, 0.1108], ["Ga", 0.0, 0.0, 0.1108], ["Ga", 0.1667, 0.3333, 0.1108], ["Ga", 0.3333, 0.6667, 0.1108], ["Ga", 0.3333, 0.1667, 0.1108], ["Ga", 0.5, 0.5, 0.1108], ["Ga", 0.6667, 0.8333, 0.1108], ["Ga", 0.5, 0.0, 0.1108], ["Ga", 0.6667, 0.3333, 0.1108], ["Ga", 0.8333, 0.6667, 0.1108], ["Ga", 0.8333, 0.1667, 0.1108], ["N", 0.1667, 0.6667, 0.1245], ["N", 0.3333, 1.0, 0.1245], ["N", 0.1667, 0.1667, 0.1245], ["N", 0.3333, 0.5, 0.1245], ["N", 0.5, 0.8333, 0.1245], ["N", 0.5, 0.3333, 0.1245], ["N", 0.6667, 0.6667, 0.1245], ["N", 0.8333, 1.0, 0.1245], ["N", 0.6667, 0.1667, 0.1245], ["N", 0.8333, 0.5, 0.1245], ["N", 0.0, 0.8333, 0.1245], ["N", 1.0, 0.3333, 0.1245], ["Ga", 0.1667, 0.6667, 0.1662], ["Ga", 0.3333, 1.0, 0.1662], ["Ga", 0.1667, 0.1667, 0.1662], ["Ga", 0.3333, 0.5, 0.1662], ["Ga", 0.5, 0.8333, 0.1662], ["Ga", 0.5, 0.3333, 0.1662], ["Ga", 0.6667, 0.6667, 0.1662], ["Ga", 0.8333, 1.0, 0.1662], ["Ga", 0.6667, 0.1667, 0.1662], ["Ga", 0.8333, 0.5, 0.1662], ["Ga", 0.0, 0.8333, 0.1662], ["Ga", 1.0, 0.3333, 0.1662], ["N", 0.0, 0.5, 0.1799], ["N", 0.1667, 0.8333, 0.1799], ["N", 0.0, 0.0, 0.1799], ["N", 0.1667, 0.3333, 0.1799], ["N", 0.3333, 0.6667, 0.1799], ["N", 0.3333, 0.1667, 0.1799], ["N", 0.5, 0.5, 0.1799], ["N", 0.6667, 0.8333, 0.1799], ["N", 0.5, 0.0, 0.1799], ["N", 0.6667, 0.3333, 0.1799], ["N", 0.8333, 0.6667, 0.1799], ["N", 0.8333, 0.1667, 0.1799], ["Ga", 0.0, 0.5, 0.2217], ["Ga", 0.1667, 0.8333, 0.2217], ["Ga", 0.0, 0.0, 0.2217], ["Ga", 0.1667, 0.3333, 0.2217], ["Ga", 0.3333, 0.6667, 0.2217], ["Ga", 0.3333, 0.1667, 0.2217], ["Ga", 0.5, 0.5, 0.2217], ["Ga", 0.6667, 0.8333, 0.2217], ["Ga", 0.5, 0.0, 0.2217], ["Ga", 0.6667, 0.3333, 0.2217], ["Ga", 0.8333, 0.6667, 0.2217], ["Ga", 0.8333, 0.1667, 0.2217], ["N", 0.1667, 0.6667, 0.2353], ["N", 0.3333, 1.0, 0.2353], ["N", 0.1667, 0.1667, 0.2353], ["N", 0.3333, 0.5, 0.2353], ["N", 0.5, 0.8333, 0.2353], ["N", 0.5, 0.3333, 0.2353], ["N", 0.6667, 0.6667, 0.2353], ["N", 0.8333, 1.0, 0.2353], ["N", 0.6667, 0.1667, 0.2353], ["N", 0.8333, 0.5, 0.2353], ["N", 0.0, 0.8333, 0.2353], ["N", 1.0, 0.3333, 0.2353], ["H", 0.3333, 1.0, 0.2571], ["H", 0.1667, 0.1667, 0.2571], ["H", 0.3333, 0.5, 0.2571], ["H", 0.5, 0.8333, 0.2571], ["H", 0.6667, 0.6667, 0.2571], ["H", 0.6667, 0.1667, 0.2571], ["H", 0.8333, 0.5, 0.2571], ["H", 0.0, 0.8333, 0.2571], ["H", 1.0, 0.3333, 0.2571], ["Sm", 0.1047, 0.1909, 0.8796], ["Sm", 0.9826, 0.2699, 0.8176], ["O", 0.5069, 0.1845, 0.691], ["O", 0.0926, 0.7467, 0.7017], ["Sm", 0.4283, 0.1937, 0.8743], ["O", 0.8498, 0.6697, 0.6344], ["O", 0.6817, 0.0141, 0.6875], ["O", 0.4991, 0.3835, 0.7434], ["Sc", 0.9901, 0.326, 0.9355], ["Sm", 0.9821, 0.6379, 0.6617], ["Sm", 0.3297, 0.4848, 0.9289], ["O", 0.6184, 0.9277, 0.8513], ["Sm", 0.7062, 0.4407, 0.7219], ["Sc", 0.4364, 0.8115, 0.8737], ["Sc", 0.7165, 0.9677, 0.7884], ["O", 0.1914, 0.0467, 0.8737], ["O", 0.1991, 0.7246, 0.8766], ["O", 0.9669, 0.3404, 0.771], ["Sm", 0.3115, 0.9775, 0.6678], ["O", 0.7753, 0.6591, 0.7387], ["O", 0.3932, 0.8591, 0.6921], ["O", 0.1846, 0.3505, 0.8413], ["O", 0.8597, 0.408, 0.6869], ["O", 0.5759, 0.9709, 0.9062], ["Sc", 0.0212, 0.8813, 0.7157], ["O", 0.9163, 0.082, 0.9078], ["O", 0.7367, 0.156, 0.8033], ["O", 0.6538, 0.1941, 0.8591], ["O", 0.6378, 0.3273, 0.6359], ["O", 0.8309, 0.1602, 0.9599], ["Sm", 0.6694, 0.4896, 0.9352], ["O", 0.8288, 0.2695, 0.9059], ["Sc", 0.5739, 0.0456, 0.7235], ["O", 0.3692, 0.6862, 0.6378], ["O", 0.3829, 0.9759, 0.8509], ["O", 0.8467, 0.8477, 0.6867], ["O", 0.8508, 0.1858, 0.6402], ["O", 0.3571, 0.6321, 0.843], ["O", 0.2591, 0.695, 0.7622], ["Sc", 0.5176, 0.8486, 0.6626], ["O", 0.6955, 0.4389, 0.7846], ["Sm", 0.6999, 0.813, 0.7242], ["Sc", 0.2482, 0.7245, 0.7194], ["Sc", 0.3879, 0.4519, 0.8467], ["O", 0.4957, 0.8924, 0.7969], ["O", 0.4772, 0.3264, 0.8382], ["O", 0.5124, 0.6557, 0.752], ["Sm", 0.3986, 0.6679, 0.7925], ["O", 0.4317, 0.6854, 0.9043], ["O", 0.3517, 0.3585, 0.8868], ["Sm", 0.0229, 0.6745, 0.9353], ["Sm", 0.9856, 0.1805, 0.7432], ["O", 0.653, 0.4988, 0.6838], ["O", 0.5239, 0.6839, 0.6865], ["Sc", 0.5663, 0.0479, 0.8302], ["O", 0.1864, 0.045, 0.6953], ["O", 0.3875, 0.9756, 0.7388], ["O", 0.6888, 0.9839, 0.7474], ["Sc", 0.4951, 0.8227, 0.9398], ["Sm", 0.2891, 0.9037, 0.7812], ["Sc", 0.1608, 0.5301, 0.8651], ["Sm", 0.3621, 0.4642, 0.7268], ["O", 0.3845, 0.1365, 0.7832], ["O", 0.1739, 0.8312, 0.9601], ["O", 0.9782, 0.4413, 0.8456], ["O", 0.5873, 0.3002, 0.9065], ["O", 0.5037, 0.0069, 0.64], ["O", 0.0139, 0.0408, 0.6391], ["Sm", 0.9779, 0.9113, 0.7846], ["Sm", 0.6397, 0.1657, 0.9347], ["O", 0.8449, 0.6511, 0.9603], ["O", 0.666, 0.8363, 0.9589], ["O", 0.1594, 0.8236, 0.6391], ["O", 0.9991, 0.4877, 0.9576], ["O", 0.4638, 0.5039, 0.8014], ["O", 0.4959, 0.5015, 0.6372], ["Sc", 0.8534, 0.0199, 0.6641], ["O", 0.2204, 0.5341, 0.6978], ["O", 0.5008, 0.9869, 0.9613], ["O", 0.2061, 0.2652, 0.7437], ["O", 0.6916, 0.2421, 0.7388], ["Sc", 0.4884, 0.329, 0.796], ["O", 0.3439, 0.6528, 0.9594], ["Sm", 0.6912, 0.6773, 0.6586], ["O", 0.7445, 0.7959, 0.7901], ["Sc", 0.497, 0.339, 0.6626], ["O", 0.0088, 0.9956, 0.962], ["O", 0.1153, 0.8635, 0.8139], ["O", 0.0264, 0.5062, 0.6365], ["Sc", 0.1781, 0.878, 0.8546], ["O", 0.1283, 0.4108, 0.9013], ["Sc", 0.6482, 0.6025, 0.7731], ["Sm", 0.6893, 0.2086, 0.664], ["O", 0.1551, 0.3332, 0.9575], ["O", 0.4921, 0.4854, 0.9575], ["Sc", 0.7783, 0.3101, 0.7763], ["O", 0.1342, 0.928, 0.753], ["O", 0.919, 0.1282, 0.8525], ["O", 0.1828, 0.3548, 0.6408], ["O", 0.8479, 0.5746, 0.9031], ["Sc", 0.3522, 0.5289, 0.6617], ["Sm", 0.3317, 0.1495, 0.7361], ["Sc", 0.7617, 0.0805, 0.8797], ["O", 0.004, 0.18, 0.69], ["Sc", 0.8555, 0.9939, 0.945], ["O", 0.6632, 0.3312, 0.9628], ["Sc", 0.17, 0.1797, 0.6659], ["Sm", 0.0284, 0.3753, 0.6714], ["O", 0.9428, 0.0864, 0.7889], ["Sm", 0.8015, 0.3994, 0.8755], ["O", 0.6873, 0.8622, 0.638], ["O", 0.3423, 0.3561, 0.6852], ["O", 0.3249, 0.167, 0.6407], ["O", 0.9209, 0.9566, 0.7392]]}, "structure_after_r2scan": {"lattice_angstrom": [[9.567, 5.524, 0.0], [-9.567, 5.524, 0.0], [0.0, 0.0, 46.868]], "sites_fractional": [["Ga", 0.0025, 0.4998, 0.5974], ["Ga", 0.1645, 0.8312, 0.5993], ["Ga", 0.003, 0.0038, 0.5996], ["Ga", 0.1676, 0.336, 0.6], ["Ga", 0.3351, 0.6703, 0.5984], ["Ga", 0.3319, 0.1665, 0.6], ["Ga", 0.4957, 0.4974, 0.597], ["Ga", 0.6696, 0.8405, 0.5973], ["Ga", 0.5001, 0.0021, 0.5997], ["Ga", 0.6649, 0.3359, 0.5976], ["Ga", 0.8384, 0.6681, 0.5944], ["Ga", 0.8376, 0.1696, 0.5997], ["N", 0.1687, 0.6683, 0.5846], ["N", 0.3331, 0.0008, 0.5861], ["N", 0.169, 0.1705, 0.5857], ["N", 0.3316, 0.5017, 0.5848], ["N", 0.5017, 0.8377, 0.5848], ["N", 0.4963, 0.3318, 0.5844], ["N", 0.6656, 0.6683, 0.5853], ["N", 0.8374, 0.0042, 0.5849], ["N", 0.6687, 0.1678, 0.5859], ["N", 0.8343, 0.4976, 0.5836], ["N", 0.0041, 0.8399, 0.5842], ["N", 0.0021, 0.3326, 0.5849], ["Ga", 0.1672, 0.6672, 0.5432], ["Ga", 0.3334, 0.0003, 0.544], ["Ga", 0.1673, 0.1676, 0.5439], ["Ga", 0.3321, 0.4998, 0.5433], ["Ga", 0.4999, 0.8342, 0.5433], ["Ga", 0.4989, 0.3324, 0.543], ["Ga", 0.6659, 0.6669, 0.5431], ["Ga", 0.8347, 0.0013, 0.5434], ["Ga", 0.6671, 0.1663, 0.5439], ["Ga", 0.8335, 0.4987, 0.5425], ["Ga", 0.0019, 0.8358, 0.543], ["Ga", 0.0004, 0.3328, 0.5434], ["N", 0.0, 0.5, 0.5296], ["N", 0.1667, 0.8333, 0.5296], ["N", 0.0, 0.0, 0.5296], ["N", 0.1667, 0.3333, 0.5296], ["N", 0.3333, 0.6667, 0.5296], ["N", 0.3333, 0.1667, 0.5296], ["N", 0.5, 0.5, 0.5296], ["N", 0.6667, 0.8333, 0.5296], ["N", 0.5, 0.0, 0.5296], ["N", 0.6667, 0.3333, 0.5296], ["N", 0.8333, 0.6667, 0.5296], ["N", 0.8333, 0.1667, 0.5296], ["Ga", 0.0, 0.5, 0.4878], ["Ga", 0.1667, 0.8333, 0.4878], ["Ga", 0.0, 0.0, 0.4878], ["Ga", 0.1667, 0.3333, 0.4878], ["Ga", 0.3333, 0.6667, 0.4878], ["Ga", 0.3333, 0.1667, 0.4878], ["Ga", 0.5, 0.5, 0.4878], ["Ga", 0.6667, 0.8333, 0.4878], ["Ga", 0.5, 0.0, 0.4878], ["Ga", 0.6667, 0.3333, 0.4878], ["Ga", 0.8333, 0.6667, 0.4878], ["Ga", 0.8333, 0.1667, 0.4878], ["N", 0.1667, 0.6667, 0.4742], ["N", 0.3333, 1.0, 0.4742], ["N", 0.1667, 0.1667, 0.4742], ["N", 0.3333, 0.5, 0.4742], ["N", 0.5, 0.8333, 0.4742], ["N", 0.5, 0.3333, 0.4742], ["N", 0.6667, 0.6667, 0.4742], ["N", 0.8333, 1.0, 0.4742], ["N", 0.6667, 0.1667, 0.4742], ["N", 0.8333, 0.5, 0.4742], ["N", 0.0, 0.8333, 0.4742], ["N", 1.0, 0.3333, 0.4742], ["Ga", 0.1667, 0.6667, 0.4324], ["Ga", 0.3333, 1.0, 0.4324], ["Ga", 0.1667, 0.1667, 0.4324], ["Ga", 0.3333, 0.5, 0.4324], ["Ga", 0.5, 0.8333, 0.4324], ["Ga", 0.5, 0.3333, 0.4324], ["Ga", 0.6667, 0.6667, 0.4324], ["Ga", 0.8333, 1.0, 0.4324], ["Ga", 0.6667, 0.1667, 0.4324], ["Ga", 0.8333, 0.5, 0.4324], ["Ga", 0.0, 0.8333, 0.4324], ["Ga", 1.0, 0.3333, 0.4324], ["N", 0.0, 0.5, 0.4187], ["N", 0.1667, 0.8333, 0.4187], ["N", 0.0, 0.0, 0.4187], ["N", 0.1667, 0.3333, 0.4187], ["N", 0.3333, 0.6667, 0.4187], ["N", 0.3333, 0.1667, 0.4187], ["N", 0.5, 0.5, 0.4187], ["N", 0.6667, 0.8333, 0.4187], ["N", 0.5, 0.0, 0.4187], ["N", 0.6667, 0.3333, 0.4187], ["N", 0.8333, 0.6667, 0.4187], ["N", 0.8333, 0.1667, 0.4187], ["Ga", 0.0, 0.5, 0.377], ["Ga", 0.1667, 0.8333, 0.377], ["Ga", 0.0, 0.0, 0.377], ["Ga", 0.1667, 0.3333, 0.377], ["Ga", 0.3333, 0.6667, 0.377], ["Ga", 0.3333, 0.1667, 0.377], ["Ga", 0.5, 0.5, 0.377], ["Ga", 0.6667, 0.8333, 0.377], ["Ga", 0.5, 0.0, 0.377], ["Ga", 0.6667, 0.3333, 0.377], ["Ga", 0.8333, 0.6667, 0.377], ["Ga", 0.8333, 0.1667, 0.377], ["N", 0.1667, 0.6667, 0.3633], ["N", 0.3333, 1.0, 0.3633], ["N", 0.1667, 0.1667, 0.3633], ["N", 0.3333, 0.5, 0.3633], ["N", 0.5, 0.8333, 0.3633], ["N", 0.5, 0.3333, 0.3633], ["N", 0.6667, 0.6667, 0.3633], ["N", 0.8333, 1.0, 0.3633], ["N", 0.6667, 0.1667, 0.3633], ["N", 0.8333, 0.5, 0.3633], ["N", 0.0, 0.8333, 0.3633], ["N", 1.0, 0.3333, 0.3633], ["H", 0.3333, 1.0, 0.3416], ["H", 0.1667, 0.1667, 0.3416], ["H", 0.3333, 0.5, 0.3416], ["H", 0.5, 0.8333, 0.3416], ["H", 0.6667, 0.6667, 0.3416], ["H", 0.6667, 0.1667, 0.3416], ["H", 0.8333, 0.5, 0.3416], ["H", 0.0, 0.8333, 0.3416], ["H", 1.0, 0.3333, 0.3416], ["Ga", 0.9982, 0.4991, 0.9985], ["Ga", 0.1669, 0.8341, 0.998], ["Ga", 0.0023, 0.9962, 0.9999], ["Ga", 0.1615, 0.3311, 0.9979], ["Ga", 0.3276, 0.6614, 0.9991], ["Ga", 0.3328, 0.1658, 0.0074], ["Ga", 0.4952, 0.4978, 0.9988], ["Ga", 0.6612, 0.8271, 0.9999], ["Ga", 0.4974, 0.9949, 0.0014], ["Ga", 0.6685, 0.3356, 0.0021], ["Ga", 0.8386, 0.668, 0.999], ["Ga", 0.8299, 0.1644, 0.0007], ["N", 0.1641, 0.6651, 0.013], ["N", 0.3325, 0.9988, 0.0144], ["N", 0.1659, 0.1678, 0.0136], ["N", 0.3286, 0.495, 0.0132], ["N", 0.4961, 0.827, 0.0142], ["N", 0.4991, 0.3343, 0.0144], ["N", 0.6661, 0.6627, 0.0126], ["N", 0.8309, 0.9965, 0.0131], ["N", 0.6644, 0.1648, 0.0142], ["N", 0.8359, 0.5011, 0.0143], ["N", 0.0019, 0.8327, 0.0142], ["N", 0.9971, 0.3318, 0.0132], ["Ga", 0.1661, 0.6662, 0.0545], ["Ga", 0.3326, 0.9976, 0.0562], ["Ga", 0.1646, 0.1673, 0.0558], ["Ga", 0.3326, 0.4995, 0.0547], ["Ga", 0.4994, 0.8315, 0.0554], ["Ga", 0.5014, 0.3355, 0.0562], ["Ga", 0.6672, 0.6663, 0.0546], ["Ga", 0.8326, 0.9992, 0.0549], ["Ga", 0.6667, 0.1664, 0.0556], ["Ga", 0.8352, 0.5014, 0.0553], ["Ga", 0.0003, 0.8328, 0.0551], ["Ga", 0.9999, 0.334, 0.0548], ["N", 0.0, 0.5, 0.0691], ["N", 0.1667, 0.8333, 0.0691], ["N", 0.0, 0.0, 0.0691], ["N", 0.1667, 0.3333, 0.0691], ["N", 0.3333, 0.6667, 0.0691], ["N", 0.3333, 0.1667, 0.0691], ["N", 0.5, 0.5, 0.0691], ["N", 0.6667, 0.8333, 0.0691], ["N", 0.5, 0.0, 0.0691], ["N", 0.6667, 0.3333, 0.0691], ["N", 0.8333, 0.6667, 0.0691], ["N", 0.8333, 0.1667, 0.0691], ["Ga", 0.0, 0.5, 0.1108], ["Ga", 0.1667, 0.8333, 0.1108], ["Ga", 0.0, 0.0, 0.1108], ["Ga", 0.1667, 0.3333, 0.1108], ["Ga", 0.3333, 0.6667, 0.1108], ["Ga", 0.3333, 0.1667, 0.1108], ["Ga", 0.5, 0.5, 0.1108], ["Ga", 0.6667, 0.8333, 0.1108], ["Ga", 0.5, 0.0, 0.1108], ["Ga", 0.6667, 0.3333, 0.1108], ["Ga", 0.8333, 0.6667, 0.1108], ["Ga", 0.8333, 0.1667, 0.1108], ["N", 0.1667, 0.6667, 0.1245], ["N", 0.3333, 1.0, 0.1245], ["N", 0.1667, 0.1667, 0.1245], ["N", 0.3333, 0.5, 0.1245], ["N", 0.5, 0.8333, 0.1245], ["N", 0.5, 0.3333, 0.1245], ["N", 0.6667, 0.6667, 0.1245], ["N", 0.8333, 1.0, 0.1245], ["N", 0.6667, 0.1667, 0.1245], ["N", 0.8333, 0.5, 0.1245], ["N", 0.0, 0.8333, 0.1245], ["N", 1.0, 0.3333, 0.1245], ["Ga", 0.1667, 0.6667, 0.1662], ["Ga", 0.3333, 1.0, 0.1662], ["Ga", 0.1667, 0.1667, 0.1662], ["Ga", 0.3333, 0.5, 0.1662], ["Ga", 0.5, 0.8333, 0.1662], ["Ga", 0.5, 0.3333, 0.1662], ["Ga", 0.6667, 0.6667, 0.1662], ["Ga", 0.8333, 1.0, 0.1662], ["Ga", 0.6667, 0.1667, 0.1662], ["Ga", 0.8333, 0.5, 0.1662], ["Ga", 0.0, 0.8333, 0.1662], ["Ga", 1.0, 0.3333, 0.1662], ["N", 0.0, 0.5, 0.1799], ["N", 0.1667, 0.8333, 0.1799], ["N", 0.0, 0.0, 0.1799], ["N", 0.1667, 0.3333, 0.1799], ["N", 0.3333, 0.6667, 0.1799], ["N", 0.3333, 0.1667, 0.1799], ["N", 0.5, 0.5, 0.1799], ["N", 0.6667, 0.8333, 0.1799], ["N", 0.5, 0.0, 0.1799], ["N", 0.6667, 0.3333, 0.1799], ["N", 0.8333, 0.6667, 0.1799], ["N", 0.8333, 0.1667, 0.1799], ["Ga", 0.0, 0.5, 0.2217], ["Ga", 0.1667, 0.8333, 0.2217], ["Ga", 0.0, 0.0, 0.2217], ["Ga", 0.1667, 0.3333, 0.2217], ["Ga", 0.3333, 0.6667, 0.2217], ["Ga", 0.3333, 0.1667, 0.2217], ["Ga", 0.5, 0.5, 0.2217], ["Ga", 0.6667, 0.8333, 0.2217], ["Ga", 0.5, 0.0, 0.2217], ["Ga", 0.6667, 0.3333, 0.2217], ["Ga", 0.8333, 0.6667, 0.2217], ["Ga", 0.8333, 0.1667, 0.2217], ["N", 0.1667, 0.6667, 0.2353], ["N", 0.3333, 1.0, 0.2353], ["N", 0.1667, 0.1667, 0.2353], ["N", 0.3333, 0.5, 0.2353], ["N", 0.5, 0.8333, 0.2353], ["N", 0.5, 0.3333, 0.2353], ["N", 0.6667, 0.6667, 0.2353], ["N", 0.8333, 1.0, 0.2353], ["N", 0.6667, 0.1667, 0.2353], ["N", 0.8333, 0.5, 0.2353], ["N", 0.0, 0.8333, 0.2353], ["N", 1.0, 0.3333, 0.2353], ["H", 0.3333, 1.0, 0.2571], ["H", 0.1667, 0.1667, 0.2571], ["H", 0.3333, 0.5, 0.2571], ["H", 0.5, 0.8333, 0.2571], ["H", 0.6667, 0.6667, 0.2571], ["H", 0.6667, 0.1667, 0.2571], ["H", 0.8333, 0.5, 0.2571], ["H", 0.0, 0.8333, 0.2571], ["H", 1.0, 0.3333, 0.2571], ["Sm", 0.0782, 0.1736, 0.8808], ["Sm", 0.9681, 0.2685, 0.8168], ["O", 0.4922, 0.1747, 0.6905], ["O", 0.1009, 0.7574, 0.7018], ["Sm", 0.4075, 0.175, 0.8771], ["O", 0.8498, 0.6639, 0.6326], ["O", 0.6795, 0.0001, 0.6884], ["O", 0.4933, 0.3859, 0.746], ["Sc", 0.9775, 0.3273, 0.9369], ["Sm", 0.9745, 0.6319, 0.663], ["Sm", 0.3197, 0.4748, 0.9295], ["O", 0.5948, 0.9169, 0.852], ["Sm", 0.7096, 0.4404, 0.724], ["Sc", 0.4167, 0.8025, 0.8753], ["Sc", 0.6964, 0.9589, 0.7902], ["O", 0.1628, 0.0216, 0.8759], ["O", 0.1786, 0.712, 0.8816], ["O", 0.9271, 0.3257, 0.7693], ["Sm", 0.2998, 0.9645, 0.6693], ["O", 0.7761, 0.6583, 0.7439], ["O", 0.3995, 0.8544, 0.6933], ["O", 0.1681, 0.3412, 0.8427], ["O", 0.8533, 0.4006, 0.6898], ["O", 0.5426, 0.9627, 0.9062], ["Sc", 0.0174, 0.8821, 0.7162], ["O", 0.8762, 0.0492, 0.9068], ["O", 0.716, 0.1454, 0.8059], ["O", 0.6214, 0.1778, 0.8611], ["O", 0.6356, 0.3274, 0.6362], ["O", 0.8229, 0.1581, 0.9604], ["Sm", 0.6711, 0.5075, 0.9353], ["O", 0.8171, 0.2643, 0.9056], ["Sc", 0.5539, 0.0241, 0.7235], ["O", 0.3642, 0.6793, 0.6374], ["O", 0.3501, 0.9484, 0.8495], ["O", 0.8465, 0.8364, 0.6865], ["O", 0.8466, 0.1744, 0.6398], ["O", 0.3397, 0.6213, 0.8457], ["O", 0.242, 0.6755, 0.7631], ["Sc", 0.5137, 0.8415, 0.6619], ["O", 0.6773, 0.4251, 0.7881], ["Sm", 0.6849, 0.803, 0.7239], ["Sc", 0.2481, 0.7294, 0.7214], ["Sc", 0.37, 0.439, 0.8486], ["O", 0.4811, 0.8872, 0.7973], ["O", 0.4541, 0.3107, 0.8403], ["O", 0.4994, 0.6456, 0.7525], ["Sm", 0.3885, 0.6588, 0.7948], ["O", 0.4254, 0.681, 0.9055], ["O", 0.3324, 0.3454, 0.8881], ["Sm", 0.039, 0.6831, 0.9323], ["Sm", 0.9631, 0.1678, 0.743], ["O", 0.6472, 0.4917, 0.6849], ["O", 0.5151, 0.6757, 0.6852], ["Sc", 0.5398, 0.0358, 0.8309], ["O", 0.1782, 0.0444, 0.6961], ["O", 0.3625, 0.9446, 0.7387], ["O", 0.6761, 0.9792, 0.7484], ["Sc", 0.4835, 0.8189, 0.9404], ["Sm", 0.2663, 0.8863, 0.7845], ["Sc", 0.145, 0.5195, 0.8667], ["Sm", 0.3415, 0.4561, 0.7279], ["O", 0.3906, 0.1246, 0.7851], ["O", 0.1793, 0.8445, 0.9601], ["O", 0.9698, 0.4434, 0.8456], ["O", 0.5795, 0.3089, 0.9073], ["O", 0.4986, 0.9989, 0.6398], ["O", 0.0101, 0.0299, 0.6388], ["Sm", 0.9448, 0.8819, 0.7852], ["Sm", 0.6272, 0.1673, 0.9357], ["O", 0.8559, 0.6632, 0.9604], ["O", 0.6554, 0.8306, 0.9597], ["O", 0.1528, 0.8129, 0.6381], ["O", 0.995, 0.4908, 0.9583], ["O", 0.4471, 0.4883, 0.8035], ["O", 0.4845, 0.4876, 0.6369], ["Sc", 0.8504, 0.0105, 0.6638], ["O", 0.2169, 0.5348, 0.6975], ["O", 0.4945, 0.9817, 0.963], ["O", 0.1911, 0.2528, 0.7466], ["O", 0.6425, 0.2175, 0.7397], ["Sc", 0.4724, 0.3167, 0.7987], ["O", 0.3315, 0.6528, 0.9602], ["Sm", 0.6859, 0.6689, 0.6566], ["O", 0.7036, 0.7777, 0.7925], ["Sc", 0.4891, 0.3301, 0.6633], ["O", 0.0046, 0.0027, 0.9617], ["O", 0.0835, 0.8396, 0.8163], ["O", 0.0131, 0.4945, 0.6361], ["Sc", 0.148, 0.8551, 0.8568], ["O", 0.1101, 0.4007, 0.9024], ["Sc", 0.6248, 0.585, 0.7742], ["Sm", 0.6842, 0.2005, 0.6647], ["O", 0.1393, 0.3275, 0.9588], ["O", 0.4828, 0.4825, 0.9598], ["Sc", 0.7368, 0.2823, 0.777], ["O", 0.1234, 0.9255, 0.7545], ["O", 0.8932, 0.126, 0.853], ["O", 0.1788, 0.3476, 0.6402], ["O", 0.8469, 0.5842, 0.9014], ["Sc", 0.3475, 0.5229, 0.6616], ["Sm", 0.3326, 0.1453, 0.7373], ["Sc", 0.7352, 0.0689, 0.8801], ["O", 0.9981, 0.1674, 0.6896], ["Sc", 0.8421, 0.9879, 0.946], ["O", 0.6651, 0.3438, 0.9637], ["Sc", 0.1654, 0.1731, 0.6652], ["Sm", 0.0263, 0.3704, 0.6725], ["O", 0.9177, 0.0692, 0.7898], ["Sm", 0.7829, 0.3975, 0.8742], ["O", 0.6838, 0.8607, 0.6372], ["O", 0.3345, 0.3488, 0.6853], ["O", 0.3203, 0.1615, 0.6404], ["O", 0.9058, 0.945, 0.7393]]}, "definitions": "The barrier for holes is the channel's valence edge less the insulator's, and that for electrons is the insulator's conduction edge less the channel's. By our own rule, the glass's valence edge passes over one filled level for every 20 anions, which in oxides usually puts it 0.2 to 0.7 eV under the highest, and with nitrogen can put it further. Its conduction edge passes over up to as many empty levels that are spread over fewer than ten atoms.", "run_times": ["r²SCAN and HSE06 on the channel's crystal in our DFT code (4 atoms): 11 s on 16 vCPUs (Intel Xeon).", "melt, quench and vibrations of the glass with PET-MAD, 6 runs (100 atoms): 1,790 to 2,285 s each on 4 vCPUs (AMD EPYC).", "r²SCAN relaxation of the glass in our DFT code, 6 runs (100 atoms): 127 to 867 s each on 16 vCPUs (AMD EPYC, Intel Xeon).", "levels of the glass in our DFT code, once with HSE06 and twice with dielectric-dependent PBE0, 6 runs (100 atoms): 235 to 692 s each on 16 vCPUs (AMD EPYC, Intel Xeon).", "melt and quench of the insulator on the channel with PET-MAD, 10 runs (282 atoms): 685 to 1,820 s each on 16 vCPUs (AMD EPYC, Intel Xeon).", "r²SCAN relaxation of the stack in our DFT code, 10 runs (372 atoms): 380 to 919 s each on 16 vCPUs (AMD EPYC, Intel Xeon)."]}